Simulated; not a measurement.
{"film": "amorphous In–Ga–Zn oxide (In:Ga:Zn = 1:4:1)", "defect": "one added O", "series": "Added O atoms in amorphous In–Ga–Zn oxide (In:Ga:Zn = 1:4:1), from site to site", "method": "Plane-wave PAW DFT in our DFT code, at the one k-point (¼, ¼, ¼) and at the film's own fixed lattice. r²SCAN found the structures, with the middle of a smooth cutoff at 330 eV in the searches and then at 540 eV. HSE06, DD-PBE0 and HISS are single points at those structures, at 510 eV. DD-PBE0 has 1/ε∞ = 0.294 of exact exchange, by the film's calculated ε∞, and HISS is a double range-separated hybrid. An even number of electrons was relaxed without spin, and then tested for a lower magnetic state in r²SCAN, but in the hybrids only at a peroxide's saddles with a narrow gap. \"HSE06, relaxed\" is no single point, but has each structure converged again in HSE06. At each charge DFT relaxed starting structures about the site. Where a first round of those gave a form of the wanted sort, with an even number of electrons, a learned potential proposed more. The lowest form of that sort was taken, which needn't be the lowest in the cell. Where hops were searched, it then settled, step by step, into any lower minimum that it reaches with its charge kept, either over less than 0.2 eV or, if that minimum is no hop away, by a way no higher than its lowest hop. The film wasn't annealed about it. At −2 the added O is an oxide ion like the rest, and is taken to be the one that is left over when all O are matched to the perfect film's sites by the least movement. At 0 two O are bonded, as a peroxide. The first starts lay within about 3.5 Å of the chosen O, and were followed wherever they relaxed to. The charge −1, which has one hole within 4.2 Å of the added O, was searched from their forms. A single hole counts as trapped if two atoms have at least 0.45 of its spin in r²SCAN, by Hirshfeld's moments. r²SCAN tends to spread a hole, and to distort the film too little about it. It may find none where a hybrid would, and the hybrids' single points may bind one too weakly. That, or a missed form, would make the correlation energy U too low. So a hole was also relaxed in HSE06 directly, with the metals pushed back from one O near the defect, and the spin set there. It began from r²SCAN's lowest minimum, or from the form with no hole, and r²SCAN's starts may include its result. In \"HSE06, relaxed\", levels and comparisons between sites take the lower of the two forms, unless that hole went over 4.2 Å away. Where it's over 0.1 eV the lower, those comparisons leave out the other methods' values that involve this charge, as a film's means always do. They leave out those values in every method where HSE06's hole didn't stay at the defect, and r²SCAN's lies over 0.2 eV above one that spread or went elsewhere. A formation energy has the Fermi level at the same method's conduction edge, counts O from ½O₂ at rest, and has Kumagai and Oba's correction for a charge's images. A level (q/q′) is the Fermi level at which those charges' lowest forms tie. Unless they say otherwise, levels are counted from the same method's conduction edge in the perfect cell, with its atoms at rest, so a positive one is in the band. The valence edge is that cell's highest filled level, and a level under it means that the holes would rather be in the band. Two charges' forms may lie at different places, and what is calculated from both then includes the energy of that move. The edges are from a 2×2×2 mesh through Γ. Electrons that spread over more than a quarter of the atoms are the band's, and give no value. Atoms' charges and spins, lengths and harmonic wavenumbers are r²SCAN's, the last with all but the defect's own atoms held. A free energy adds the ideal gases, those atoms' modes and an O₂'s spin states, less the chosen O's three modes for each O of the film that those atoms include or replace, and no other change in the film's vibrations or edges. To see whether the glass itself had relaxed, each of r²SCAN's forms was undone and relaxed, which can miss a gain. A form one hop away wasn't, and may include one. It's the end of a hop that was recorded, and others may end lower. In, Ga and Zn count as bonded to O, F or N within 2.65, 2.35 and 2.5 Å, and to Cl within 0.35 more. Two anions are bonded within 2.1 Å, or 2.3 with Cl. A metal's count of O leaves out an added O₂. Its bond to O is broken or made if it passes that length by 0.15 Å on both sides. Coordinates are in Å from the middle of the defect's anions, or from the O that has most of a lone hole, as are a form's distances to the chosen site and to other forms. The film's change leaves out any atom that is added or taken out, with its bonds.", "film's_making": "The film is modelled by 8 cubic, periodic and stoichiometric cells of 174 atoms, with no surface and no hydrogen of their own. A learned potential cooled each from a melt, at 10 K/ps from 1,900 to 700 K, at no pressure. r²SCAN relaxed the cells to zero pressure, though a cube keeps a shear stress of about 1 GPa, and aged them: it put a vacancy (neutral, and +2) or a proton at each O, or a hydride beside each metal atom, relaxed, undid that and relaxed again, and kept any form that was over 0.04 eV lower with no O–O or metal–metal bond. A wider search can still find lower ones. A sputtered or ALD film isn't made so, and its structure may differ.", "known_errors": "At 30 sites of ten such defects in three compositions, r²SCAN's search was repeated with up to twice the starts and other random shakes. Of their 55 forms, 51 kept their energy within 0.05 eV. The other four differed by 0.3 to 0.5 eV (20 to 35% of r²SCAN's mean gap), two each way, so a search can miss a lower form. In cells four times as large, relaxed again in r²SCAN at the lower cutoff and with no new search, 55 formation energies moved by 0.13 eV, and 39 levels by 0.12 (root mean squares; both about 9% of that gap). Those of charged added O, of two holes and of two trapped electrons moved by up to 0.5. At the same structures, 16 r²SCAN levels differed in VASP by 0.04 eV, and 47 formation energies by 0.08 (root mean squares; 3 and 6% of that gap). From each method's conduction edge, 27 two-electron levels of added O, and of N, F or Cl in an O's place, lay on average 0.60 eV higher in r²SCAN than in the RPA with G₀W₀'s edge, and 0.42 higher in HSE06 (20 and 14% of G₀W₀'s gap). DD-PBE0's and HISS's differed from the RPA's by 2 and 4% of it (root mean squares).", "lab_check": "No energy or level of this defect in an amorphous film was compared with a measurement, so those and their trends with composition are unchecked. We found no sound measured energy of a peroxide of In, Ga or Zn. In crystals, the enthalpies of making Li₂O₂, SrO₂ and BaO₂ from their metals' oxides and O₂ were compared with measured ones, at 298 K and with r²SCAN's harmonic modes. HSE06's were too high by 0.29 eV for each added O (a root mean square; 49% of their size), which misses our bar of 0.2 eV, DD-PBE0's by 49%, HISS's by 41% and r²SCAN's by 27%. HSE06's changes between metals were off by 17% of the measured changes, within our bar of 50%. HSE06's gap of amorphous InGaZnO₄ is 21% under measured ones, and DD-PBE0's and HISS's are 8 to 9% over.", "cell": {"atoms": "In12 Ga48 Zn12 O102", "side_Å": 12.82, "film's_density_g/cm³": 5.53}, "site": "cell 2, site 164, an O that was chosen at random, apart from its cell's others", "cell's_gap_eV": {"r²SCAN": 1.83, "HSE06": 2.99, "DD-PBE0": 4.13, "HISS": 3.94, "HSE06, relaxed": 3.02}, "calculated_static_permittivity_in_the_correction": 11.9, "charges": [{"charge": "0", "starting_structures": "54", "it_is": "a peroxide ion", "bonds": ["O–O at 1.468 Å"], "its_anions": [{"atom": "O", "its_metals_(and_how_many_O_each_has)": "Ga at 1.91 Å (4 O), Zn at 1.94 Å (4 O)", "Bader_charge_e": -0.72}, {"atom": "O", "its_metals_(and_how_many_O_each_has)": "Ga at 1.86 Å (4 O), In at 2.26 Å (5 O)", "Bader_charge_e": -0.68}], "from_the_chosen_site_Å": 2.77, "film's_change": {"furthest_move": "O by 0.68 Å", "move_over_0.5_Å": "2 O and 1 Ga", "bonds_broken": "1 Ga–O and 1 Zn–O"}, "atoms_within_3.5_Å_xyz": "O 0.67 -0.19 0.22; O -0.67 0.19 -0.22; Ga -1.26 1.26 1.19; Ga 0.80 -1.93 1.00; Zn 2.23 0.49 -0.71; In -1.70 1.11 -2.01; O -0.82 -2.73 0.84; O -1.83 0.14 2.49; O 1.18 -1.22 2.68; O -0.16 2.36 2.12; O 1.90 0.21 -2.57; O -2.23 2.59 0.27; O 2.48 2.36 -0.10; O 0.92 -2.34 -2.36", "its_own_atoms'_wavenumbers_cm⁻¹": [906, 572, 544, 346, 215, 178], "formation_energy_eV": {"r²SCAN": 0.9, "HSE06": 1.02, "DD-PBE0": 1.0, "HISS": 0.94, "HSE06, relaxed": 1.0}, "to_add_for_a_free_energy_eV": {"against": "0.2 bar of O₂"}}, {"charge": "−1", "starting_structures": "8, of which 6 trapped their charge on other atoms", "its_anions": [{"atom": "O", "its_metals_(and_how_many_O_each_has)": "Ga at 1.87 Å (5 O), In at 2.07 Å (6 O)", "Bader_charge_e": -0.89, "spin": 0.6}], "atoms_with_at_least_0.1_of_the_hole's_spin": [{"atom": "O", "its_metals_(and_how_many_O_each_has)": "Ga at 1.87 Å (5 O), In at 2.07 Å (6 O)", "Bader_charge_e": -0.89, "spin": 0.6, "is_the_defect's_own_atom": true}, {"atom": "O", "its_metals_(and_how_many_O_each_has)": "Ga at 1.95 Å (5 O), In at 2.20 Å (6 O), In at 2.26 Å (6 O)", "Bader_charge_e": -1.14, "spin": 0.3, "from_the_first_Å": 2.3, "is_the_defect's_own_atom": false}], "from_the_chosen_site_Å": 3.9, "film's_change": {"furthest_move": "O by 1.27 Å", "move_over_0.5_Å": "3 O and 1 Ga", "bonds_broken": "1 In–O and 1 Ga–O", "bonds_made": "2 Ga–O"}, "atoms_within_3.5_Å_xyz": "O 0.00 0.00 0.00; Ga 0.60 1.07 1.42; In -0.18 1.26 -1.63; O -2.08 0.61 -0.75; O 2.24 0.13 0.93; O -0.59 2.63 0.53; O -0.11 0.20 2.87; O 0.85 -2.60 1.31; O 0.71 0.10 -3.10; Ga 2.40 -1.64 1.40; Ga -2.41 2.15 0.41; In -3.21 -0.81 0.60", "formation_energy_eV": {"r²SCAN": 0.13, "HSE06": 0.29, "DD-PBE0": -0.18, "HISS": -0.07, "HSE06, relaxed": 0.25}, "of_which_the_images'_correction_in_r²SCAN_eV": 0.07, "the_hole_as_it_relaxed_in_HSE06_directly,_with_that_method's_lengths_and_spins": {"its_anions": [{"atom": "O", "its_metals_(and_how_many_O_each_has)": "Ga at 1.88 Å (5 O), In at 2.07 Å (6 O)", "spin": 0.64}], "atoms_with_at_least_0.1_of_the_hole's_spin": [{"atom": "O", "its_metals_(and_how_many_O_each_has)": "Ga at 1.88 Å (5 O), In at 2.07 Å (6 O)", "spin": 0.64, "is_the_defect's_own_atom": true}, {"atom": "O", "its_metals_(and_how_many_O_each_has)": "Ga at 1.94 Å (5 O), In at 2.19 Å (6 O), In at 2.25 Å (6 O)", "spin": 0.29, "from_the_first_Å": 2.26, "is_the_defect's_own_atom": false}], "from_the_chosen_site_Å": 3.91, "from_the_other_charges'_forms_Å": {"0": 1.6, "−2": 5.6}, "film's_change": {"furthest_move": "O by 1.27 Å", "move_over_0.5_Å": "3 O and 1 Ga", "bonds_broken": "1 In–O and 1 Ga–O", "bonds_made": "2 Ga–O"}, "formation_energy_eV": {"HSE06, relaxed": 0.25}}}, {"charge": "−2", "starting_structures": "39", "it_is": "an oxide ion", "its_anions": [{"atom": "O", "its_metals_(and_how_many_O_each_has)": "Ga at 1.82 Å (4 O), Ga at 1.87 Å (4 O), In at 2.15 Å (7 O)", "Bader_charge_e": -1.33}], "from_the_chosen_site_Å": 3.62, "film's_change": {"furthest_move": "O by 0.96 Å", "move_over_0.5_Å": "4 O and 1 Ga", "bonds_broken": "1 In–O, 3 Ga–O and 1 Zn–O", "bonds_made": "2 In–O and 1 Ga–O"}, "atoms_within_3.5_Å_xyz": "O 0.00 0.00 0.00; Ga 0.89 0.68 -1.43; Ga -1.45 0.88 0.78; In -0.66 -2.04 0.16; O 0.32 -1.88 -1.79; O -1.84 -0.73 1.77; O -0.49 1.69 2.09; O 1.92 1.94 -0.49; O -2.57 1.13 -0.60; O -0.38 1.41 -2.59; O 1.26 -2.82 0.59; In 1.38 2.40 1.52; O -2.60 -1.93 -0.71; O 3.43 -0.48 0.16; O 1.23 -1.17 3.05", "its_own_atoms'_wavenumbers_cm⁻¹": [707, 530, 293], "formation_energy_eV": {"r²SCAN": -1.27, "HSE06": -1.45, "DD-PBE0": -2.44, "HISS": -2.45, "HSE06, relaxed": -1.51}, "of_which_the_images'_correction_in_r²SCAN_eV": 0.39, "to_add_for_a_free_energy_eV": {"against": "0.2 bar of O₂", "100 °C": 0.4}}], "between_the_charges'_forms_in_r²SCAN_Å": {"0 and −1": 1.6, "0 and −2": 5.4, "−1 and −2": 5.6}, "levels_from_the_conduction_edge_eV": {"(0/−2)": {"r²SCAN": -1.08, "HSE06": -1.24, "DD-PBE0": -1.72, "HISS": -1.69, "HSE06, relaxed": -1.26}, "(0/−1)": {"r²SCAN": -0.77, "HSE06": -0.73, "DD-PBE0": -1.18, "HISS": -1.0, "HSE06, relaxed": -0.75}, "(−1/−2)": {"r²SCAN": -1.4, "HSE06": -1.74, "DD-PBE0": -2.26, "HISS": -2.38, "HSE06, relaxed": -1.77}}, "those_levels_over_the_valence_edge_eV": {"(0/−2)": {"r²SCAN": 0.74, "HSE06": 1.75, "DD-PBE0": 2.41, "HISS": 2.25, "HSE06, relaxed": 1.76}, "(0/−1)": {"r²SCAN": 1.06, "HSE06": 2.25, "DD-PBE0": 2.95, "HISS": 2.93, "HSE06, relaxed": 2.27}, "(−1/−2)": {"r²SCAN": 0.43, "HSE06": 1.25, "DD-PBE0": 1.87, "HISS": 1.56, "HSE06, relaxed": 1.25}}, "correlation_energy_U,_the_second_electron's_level_less_the_first's_eV": {"r²SCAN": -0.63, "HSE06": -1.01, "DD-PBE0": -1.08, "HISS": -1.38, "HSE06, relaxed": -1.02}, "stablest_of_these_charges_at_the_conduction_edge,_before_any_hop": {"r²SCAN": "−2", "HSE06": "−2", "DD-PBE0": "−2", "HISS": "−2", "HSE06, relaxed": "−2"}, "those_methods_agree_on_it": true, "notes": ["At charge 0, the film doesn't go back once the defect is undone, but in r²SCAN stays 0.14 eV over where it began."], "note_on_the_runs": "A run of rough relaxations has up to four, with the time of all and the steps of the longest.", "run_times": ["rough r²SCAN relaxations of a search, in our DFT code, 37 runs (174 to 175 atoms): 147 to 1,491 s each on 4 vCPUs (AMD EPYC, Intel Xeon).", "relaxations with a learned potential, and not DFT, 2 runs (175 atoms): 5 to 8 s each on one shared H100.", "r²SCAN relaxation and single point, in our DFT code, 5 runs (174 to 175 atoms): 178 to 2,087 s each on 8 vCPUs (AMD EPYC, Intel Xeon).", "single points in HSE06, DD-PBE0, HISS, with the search for lower states, in our DFT code, 4 runs (174 to 175 atoms): 39 to 109 s each on one H100.", "HSE06 relaxation and single point, in our DFT code, 5 runs (174 to 175 atoms): 21 to 46 s each on one H100.", "r²SCAN force constants by finite differences, in our DFT code, 3 runs (174 to 175 atoms): 572 to 1,342 s each on 8 vCPUs (Intel Xeon).", "the molecule O₂ in each method, in our DFT code (2 atoms): 68 s on one H200.", "rough r²SCAN relaxations of a search, in our DFT code (174 atoms): 54 s on 8 vCPUs (AMD EPYC).", "single points in r²SCAN, HSE06, DD-PBE0, HISS, with the search for lower states, in our DFT code (174 atoms): 160 s on one H100.", "single points in HSE06, with the search for lower states, in our DFT code (174 atoms): 41 s on one H100."]}